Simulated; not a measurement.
{"formula": "Dy", "space_group": "P6_3/mmc", "property": "the elastic constants, and the bulk, shear and Young's moduli", "method": {"name": "small strains, starting from the crystal as relaxed in AM05", "program": "VASP 6.6.1", "run_in": "AM05", "as_run": ["VASP strained the relaxed crystal, in AM05."], "in_general": "The cell is strained slightly along each independent direction, its atoms are relaxed, and the elastic constants are read from the stresses, in the ground state's own method and magnetic order. The moduli are Hill's means for a dense polycrystal at 0 K. They say how a perfect crystal gives at first, and nothing of when it yields or breaks. Our DFT code, VASP or ABINIT gives the forces and stresses, and our own scripts fit the constants to them. Outside our DFT code they also relax the atoms, and they correct VASP's stress for its cutoff.", "caveats": ["Our PAW files hold the 4f electrons of Dy in the core, as those of a trivalent ion, so its 4f moments and levels are left out unless a method treats that shell by name."]}, "notes": ["VASP strained the relaxed crystal, in AM05."], "structure": {"cell": {"a": 3.555, "c": 5.55}, "sites": [["Dy", "2c", "1/3", "2/3", 0.25]], "relaxed_in": "AM05", "starting_structure": "a measured one from the Crystallography Open Database"}, "values": {"bulk_modulus_in_GPa": 41, "shear_modulus_in_GPa": 26, "Young's_modulus_in_GPa": 65}, "notes_on_the_results": {"notes": ["Elastic constants in GPa (atoms relaxed under strains of about 2%, x along a and y in the plane of a and b): C₁₁ = 72.3, C₁₂ = 19.6, C₁₃ = 25.0, C₃₃ = 88.1, C₄₄ = 25.1.", "A polycrystal, by Hill's mean: bulk modulus 41.0 GPa, shear modulus 26.1 GPa, Young's modulus 64.7 GPa, Poisson's ratio 0.24."]}, "run_times": {"this_calculation": ["The learned potential PET-OMat, finite-difference Hessian to precondition DFT's relaxation, 4 runs (2 atoms): 1 to 12 s each on 4 vCPUs (AMD EPYC), summing to 26 s.", "VASP, AM05 relaxation in a fixed cell for the elastic constants, 4 runs (2 atoms, 7,935 k-points): from 25 s (1 step) to 4.7 min (3 steps) on 16 vCPUs (Intel Xeon), summing to 10 min.", "Together these used 2.7 vCPU-hours."]}}